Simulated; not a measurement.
{"formula": "La5YAl6", "space_group": "Immm", "property": "Bader charges", "method": {"name": "r²SCAN, with Bader's analysis of the density", "program": "our DFT code", "known_error": "In our tests on over 100 crystals, our DFT code's and VASP's mean charges of an element differed by 0.01 e in the median, and by about 0.3 e at most, in perchlorates, where our DFT code's match a calculation with all the electrons."}, "notes": ["Sites are numbered by element in the order of the structure's list, and are given only where an element's atoms differ by 0.05 e or more.", "A Bader charge is not an oxidation state: in a salt it's usually smaller, and in an alloy it also counts how the atoms share the space.", "Our own script averages the atoms' charges, and gives any maximum of the density on a bond between two like atoms of a non-metal or metalloid to those atoms.", "Electrons between the atoms, as in an electride, count as an atom's unless the density has a maximum there."], "structure": {"cell": {"a": 5.361, "b": 7.482, "c": 16.099}, "sites": [["La", "2a", 0, 0, 0], ["La", "4i", 0, 0, 0.3223], ["La", "4j", 0.5, 0, 0.1613], ["Y", "2d", 0.5, 0, 0.5], ["Al", "4h", 0, 0.22, 0.5], ["Al", "8l", 0, 0.2658, 0.1603]], "relaxed_in": "r²SCAN", "starting_structure": "a calculated one from the Alexandria database"}, "values": {"mean_charges_e": {"La": 1.08, "Y": 1.4, "Al": -1.13}, "charges_of_unlike_sites_e": {"Al1": -1.08, "Al2": -1.15}, "mean_basin_volumes_Å3": {"La": 25.3, "Y": 18.1, "Al": 29.7}}, "ground_state": {"method": "r²SCAN", "program": "our DFT code", "energy_above_hull_meV_per_atom": 78, "magnetic_order": "none"}, "run_times": {"this_property": ["Our DFT code, r²SCAN single point with Bader charges (12 atoms, 320 k-points): 13 s on 16 vCPUs (AMD EPYC)."]}}